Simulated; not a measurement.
{"formula": "Pt8B2P", "space_group": "C2/m", "property": "plasma frequency and Fermi velocity", "method": {"name": "r²SCAN", "program": "The DFT code and BoltzTraP2 26.3.1", "known_error": "In our tests on 28 metals, its plasma frequencies missed the measured ones by 13% in the median and were mostly too high, most of all in the magnets Fe and FeSn, at 1.7 and 2.6 times the measured."}, "notes": ["BoltzTraP2 interpolated the bands from 2871 irreducible k-points. The sums over the Fermi surface are at 300 K, without spin–orbit coupling. The plasma frequency is Drude's, unscreened. All electrons are taken to have one mean free path λ, which isn't calculated. Correlations that make electrons heavier are left out."], "structure": {"cell": {"a": 15.997, "b": 3.501, "c": 5.644, "beta": 97.56}, "sites": [["Pt", "4i", 0.0738, 0, 0.6714], ["Pt", "4i", 0.1955, 0, 0.3746], ["Pt", "4i", 0.3131, 0, 0.0664], ["Pt", "4i", 0.436, 0, 0.7689], ["B", "4i", 0.3435, 0, 0.4331], ["P", "2a", 0, 0, 0]], "relaxed_in": "r²SCAN", "starting_structure": "a calculated one from the Alexandria database"}, "values": {"plasma_frequency_eV": 3.88, "rms_fermi_velocity_1e5_m_per_s": 4.44, "resistivity_times_mean_free_path_1e-16_ohm_m2": 16.3, "lowest_plasma_frequency_eV": 3.42, "highest_plasma_frequency_eV": 4.25, "resistivity_times_mean_free_path_along_best_axis_1e-16_ohm_m2": 13.8, "resistivity_times_mean_free_path_along_worst_axis_1e-16_ohm_m2": 21.0}, "ground_state": {"method": "r²SCAN", "program": "dft", "energy_above_hull_meV_per_atom": 46, "magnetic_order": "none"}, "notes_on_the_results": {"notes": ["The plasma frequency is 4.25 eV at 13° from c, 3.93 along b and 3.42 at 13° from the normal to the bc plane, with a root mean square of 3.88. On their own k-mesh, these sums have 0.42 states per eV and atom at the Fermi level.", "The resistivity times λ is 13.8 × 10⁻¹⁶ Ω m² at 19° from c, 15.6 along b and 21.0 at 19° from the normal to the bc plane, with a harmonic mean of 16.3."]}, "run_times": {"this_property": ["r²SCAN single point with band energies, 9 runs (11 atoms, 288 k-points): from 16 s (bands at 146 k-points) to 2.1 min (bands at 1,016 k-points) on 16 vCPUs (Intel Xeon), summing to 7.0 min.", "BoltzTraP2, band interpolation and Boltzmann transport, 4 runs (11 atoms): from 4 s (5 bands, 146 irreducible k-points) to 37 s (6 bands, 2,871 irreducible k-points) on 4 vCPUs (Intel Xeon), summing to 54 s.", "Together these used 1.9 vCPU-hours."]}}